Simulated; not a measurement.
{"formula": "GaN", "space_group": "P6_3mc", "property": "a dopant's or impurity's charge states, levels and formation energy", "of": {"defect": "interstitial Ag"}, "series": ["Guests between the atoms in GaN (P6_3mc)", "Ag between the atoms in different crystals"], "results": {"r²SCAN": {"method": {"name": "r²SCAN supercell at one k-point, searched from several starting structures in PBEsol, corrected for its size, and set against HSE06's band edges, with the energies of the states that are stable or nearly so from a larger supercell of 140 atoms", "program": "VASP 6.6.1 for the supercells and the alignment of the band edges, and our DFT code for the host's permittivities, gap in HSE06 and competing phases, with our own scripts for the search, the relaxations and the size correction", "known_error": "As it's run here, against 10 measured levels of interstitials (all in Si or Ge), this method was 0.08 eV off on average, or 7% of the gap (18% at worst), where guessing mid-gap is 27% off. Any that it didn't find in the gap (2) count as at its edge. That passed our mark. As it's run here, against 33 measured levels of 4d and 5d metals on a site (21 in Si or Ge), this method was 0.18 eV off on average, or 14% of the gap (35% at worst), and mostly too high, where guessing mid-gap is 26% off. Any that it didn't find in the gap (5) count as at its edge. That passed our mark. The tests of the method as it's run here weren't blind: the calculation, and our rules for which values count, were refined after results on those cases had been seen, though nothing was fitted to them. Formation energies were checked only for 8 interstitial 3d metals in Si, and were 0.43 eV (16%) from measured ones on average, and mostly too low.", "formation_energies": "They are VASP's, all lowered by 0.13 eV, which is our DFT code's difference from it on single points at a charge of +1, each with its own elements. That is because VASP's PAW files here are lighter."}, "values": {"host_band_gap_in_HSE06_eV": 3.21, "stable_charges": [1, 0], "further_charges_may_be_stable": true, "transition_levels": [{"charges": "+1/0", "rests_on": "a hydrogen-like model with r²SCAN's band mass", "above_valence_band_eV": 3.19, "below_conduction_band_eV": 0.03, "kind": "shallow donor"}], "formation_energy_with_fermi_level_at_valence_band_top_eV": {"+1": 5.05, "0": 8.23}, "formation_energy_with_fermi_level_in_mid_gap_eV": 6.65, "growth_for_these_energies": {"favours_the_defect": "most", "chemical_potentials_from_elements_at_0_K_eV": {"Ag": 0.0}, "in_equilibrium_with": ["elemental Ag"]}}, "bader_charges": {"method": "Bader's partition of r²SCAN's density in our DFT code, on VASP's structures and spins, in units of e. They are usually much smaller than formal charges.", "by_the_cell's_charge": {"+2": {"guest": 0.47, "nearest_neighbours": [{"element": "Ga", "count": 1, "mean_charge": 1.6, "in_the_perfect_crystal": 1.67}, {"element": "N", "count": 5, "mean_charge": -1.56, "in_the_perfect_crystal": -1.67}]}, "+1": {"guest": 0.35, "nearest_neighbours": [{"element": "Ga", "count": 2, "mean_charge": 1.61, "in_the_perfect_crystal": 1.67}, {"element": "N", "count": 3, "mean_charge": -1.61, "in_the_perfect_crystal": -1.67}]}}}, "second_code": {"method": "Our DFT code repeated the stable states in r²SCAN as single points on VASP's structures and spins, with its own PAW files and its own energies of the elements. It then searched each for a lower electronic state, with the spin free and the atoms held. The structures, the band edges, any change in a larger supercell and any hydrogen-like estimate are taken from the first calculation, so those aren't checked.", "formation_energy_from_the_elements_in_mid_gap": {"VASP_eV": 6.79, "dft_eV": 6.66, "difference_as_percent": -2.0}, "search_by_charge": {"+2": "It found no state more than 0.05 eV lower.", "+1": "It found no state more than 0.05 eV lower."}}}, "HSE06": {"method": {"name": "HSE06 supercell at one k-point, with the atoms relaxed from where r²SCAN left them after a search in PBEsol, and corrected for its size, with r²SCAN's changes of energy in a larger supercell of 140 atoms", "program": "Our DFT code, after the semilocal runs in VASP 6.6.1, with our own scripts for the search, the relaxations and the size correction", "known_error": "As it's run here, against 9 measured levels of interstitials (all in Si or Ge), this method was 0.13 eV off on average, or 12% of the gap (28% at worst), where guessing mid-gap is 26% off. Any that it didn't find in the gap (2) count as at its edge. That missed our pass mark, since it lacked over a fifth of the levels. It gave no value for 1 more. As it's run here, against 33 measured levels of 4d and 5d metals on a site (21 in Si or Ge), this method was 0.12 eV off on average, or 10% of the gap (32% at worst), and mostly too high, where guessing mid-gap is 26% off. Any that it didn't find in the gap (6) count as at its edge. That passed our mark. The tests of the method as it's run here weren't blind: the calculation, and our rules for which values count, were refined after results on those cases had been seen, though nothing was fitted to them."}, "values": {"host_band_gap_eV": 3.21, "stable_charges": [1, 0], "further_charges_may_be_stable": true, "transition_levels": [{"charges": "+1/0", "rests_on": "a hydrogen-like model with r²SCAN's band mass", "above_valence_band_eV": 3.19, "below_conduction_band_eV": 0.03, "kind": "shallow donor"}]}}, "DD-RSH-CAM": {"method": {"name": "DD-RSH-CAM supercell at one k-point, with the atoms relaxed from where r²SCAN left them after a search in PBEsol, and corrected for its size, with r²SCAN's changes of energy in a larger supercell of 140 atoms", "program": "Our DFT code, after the semilocal runs in VASP 6.6.1, with our own scripts for the search, the relaxations and the size correction", "known_error": "As it's run here, against 9 measured levels of interstitials (all in Si or Ge), this method was 0.23 eV off on average, or 20% of the gap (54% at worst), and mostly too high, where guessing mid-gap is 26% off. Any that it didn't find in the gap (2) count as at its edge. That missed our pass mark, since it lacked over a fifth of the levels. It gave no value for 1 more. As it's run here, against 31 measured levels of 4d and 5d metals on a site (21 in Si or Ge), this method was 0.17 eV off on average, or 13% of the gap (32% at worst), and mostly too high, where guessing mid-gap is 25% off. Any that it didn't find in the gap (6) count as at its edge. That passed our mark. It gave no value for 2 more. The tests of the method as it's run here weren't blind: the calculation, and our rules for which values count, were refined after results on those cases had been seen, though nothing was fitted to them."}, "values": {"host_band_gap_eV": 3.63, "stable_charges": [1, 0], "further_charges_may_be_stable": true, "transition_levels": [{"charges": "+1/0", "rests_on": "a hydrogen-like model with r²SCAN's band mass", "above_valence_band_eV": 3.61, "below_conduction_band_eV": 0.03, "kind": "shallow donor"}]}}}, "formation_energy_from_the_elements_in_mid_gap": {"about": "The guest comes from its element at 0 K, and any atom that it replaces returns to its own, so no compound limits their chemical potentials. The Fermi level is in the middle of HSE06's gap, and each method has its own lowest charge there. The elements have r²SCAN's structures and magnetic orders in each method, but for weak moments and moves worth under 0.05 eV, and any change that r²SCAN found in a larger supercell is added in each. Unless it's noted otherwise, the r²SCAN and rev-vdW-DF2 values are VASP's, shifted by our DFT code's difference from it on single points in r²SCAN. The HSE06 value comes from the same code and supercells as its levels, with no dispersion forces. The rev-vdW-DF2 value comes from single points in VASP on r²SCAN's structures and spins, at each charge within 0.5 eV of the lowest in r²SCAN. HSE06's and rev-vdW-DF2's formation energies haven't been checked against measurements.", "r²SCAN": {"program": "VASP, shifted towards our DFT code", "charge": 1, "energy_eV": 6.66}, "HSE06": {"program": "our DFT code", "charge": 1, "energy_eV": 6.74, "by_charge_with_fermi_level_at_valence_band_top_eV": {"+1": 5.13}}, "rev-vdW-DF2": {"program": "VASP, shifted towards our DFT code", "charge": 1, "energy_eV": 6.65}, "agreement": {"on_the_sign": "they agree", "spread_eV": 0.09, "spread_as_percent_of_the_mean_size": 1}}, "explaining_quantities": {"about": "These are for the first supercell, and the charges that came out stable, except those whose energy is only an estimate. Each functional relaxes from the last one's structure, and stops once it's predicted to gain under 8 meV more (16 in r²SCAN, after its first step), so distances may be a few hundredths of an Å off its own minimum, or still the last one's. One k-point can split bonds that should be equal, by as much as 6% for a soft centre in a narrow gap, and so a splitting of that size doesn't show a real distortion. A guest's move off its site may be false too. Orbitals are Kohn–Sham ones at the supercell's one k-point, which misses the band edges, and count from that functional's own valence-band top with no correction for the cell's charge, so they aren't transition levels. The nearest atoms needn't all be bonded.", "host_band_edges_on_r²SCAN's_structure_with_the_mean_potentials_aligned": {"r²SCAN": {"valence_band_top_eV": 0.0, "conduction_band_bottom_eV": 2.33}, "HSE06": {"valence_band_top_eV": -0.56, "conduction_band_bottom_eV": 2.65}}, "host_static_permittivity_in_r²SCAN_principal_values": [9.6, 9.6, 10.6], "r²SCAN": {"moments_and_shares": "within VASP's atomic spheres", "by_charge": {"+2": {"is_settled": false, "nearest_atoms_Å": {"N": [2.07, 2.36, 2.36, 2.47, 2.48], "Ga": [2.33, 2.54, 2.54, 2.54, 2.56]}, "largest_move_of_a_host_atom_Å": 1.01, "the_cell's_moment_μB": 1, "moment_on_the_guest_μB": 0.13, "highest_filled_orbital": {"eV": -0.22, "percent_on_the_guest": 7}, "lowest_empty_orbital": {"eV": 0.38, "percent_on_the_guest": 21}}, "+1": {"nearest_atoms_Å": {"N": [2.07, 2.38, 2.38], "Ga": [2.29, 2.52, 2.53]}, "largest_move_of_a_host_atom_Å": 1.07, "the_cell's_moment_μB": 0, "highest_filled_orbital": {"eV": 0.04, "percent_on_the_guest": 17}, "lowest_empty_orbital": {"eV": 3.18, "percent_on_the_guest": 5}}}}, "HSE06": {"moments_and_shares": "Hirshfeld's and Voronoi's, in our DFT code", "by_charge": {"+2": {"is_settled": false, "nearest_atoms_Å": {"N": [2.07, 2.36, 2.36, 2.45, 2.46], "Ga": [2.34, 2.53, 2.54, 2.55, 2.57]}, "largest_move_of_a_host_atom_Å": 1.02, "the_cell's_moment_μB": 1, "moment_on_the_guest_μB": 0.14, "highest_filled_orbital": {"eV": -0.26, "percent_on_the_guest": 6}, "lowest_empty_orbital": {"eV": 1.2, "percent_on_the_guest": 15}}, "+1": {"nearest_atoms_Å": {"N": [2.06, 2.37, 2.37], "Ga": [2.3, 2.53, 2.54]}, "largest_move_of_a_host_atom_Å": 1.07, "the_cell's_moment_μB": 0, "highest_filled_orbital": {"eV": 0.02}, "lowest_empty_orbital": {"eV": 4.09, "percent_on_the_guest": 4}}}}, "DD-RSH-CAM": {"moments_and_shares": "Hirshfeld's and Voronoi's, in our DFT code", "by_charge": {"+2": {"is_settled": false, "nearest_atoms_Å": {"N": [2.09, 2.36, 2.36, 2.44, 2.45], "Ga": [2.34, 2.53, 2.53, 2.56, 2.57]}, "largest_move_of_a_host_atom_Å": 1.01, "the_cell's_moment_μB": 1, "moment_on_the_guest_μB": 0.11, "highest_filled_orbital": {"eV": -0.28, "percent_on_the_guest": 5}, "lowest_empty_orbital": {"eV": 2.05, "percent_on_the_guest": 13}}, "+1": {"nearest_atoms_Å": {"N": [2.07, 2.37, 2.37, 2.58, 2.58], "Ga": [2.3, 2.53, 2.54]}, "largest_move_of_a_host_atom_Å": 1.07, "the_cell's_moment_μB": 0, "highest_filled_orbital": {"eV": 0.02, "percent_on_the_guest": 11}, "lowest_empty_orbital": {"eV": 4.62, "percent_on_the_guest": 3}}}}}, "structure": {"host": {"relaxed_in": "r²SCAN", "relaxed_by": "our DFT code", "cell": {"a": 3.184, "c": 5.184}, "sites": [["Ga", "2b", "1/3", "2/3", 0], ["N", "2b", "1/3", "2/3", 0.3768]], "starting_structure": "a calculated one from the Materials Project"}, "defect_in_r²SCAN": {"supercell_vectors_Å": [[9.552, 0.0, 0.0], [4.776, 8.272, 0.0], [0.0, 0.0, 10.369]], "the_16_nearest_atoms_from_the_guest_by_charge_Å": {"+2, not settled": [["N", -0.02, 1.22, 1.67], ["Ga", -0.01, 1.29, -1.93], ["N", 1.64, 0.22, -1.68], ["N", -1.66, 0.23, -1.67], ["N", 1.58, -1.58, 1.04], ["N", -1.62, -1.57, 1.04], ["Ga", 1.64, -1.66, -0.98], ["Ga", -1.66, -1.66, -0.98], ["Ga", 1.71, 0.25, 1.87], ["Ga", -1.74, 0.25, 1.87], ["N", -0.01, -2.52, -1.56], ["Ga", -0.02, -2.54, 1.68], ["Ga", 3.17, 1.17, -0.93], ["Ga", -3.19, 1.18, -0.92], ["N", 3.16, 1.17, 1.03], ["N", -0.01, 3.13, -1.68]], "+1": [["N", -0.01, 1.01, 1.8], ["Ga", -0.01, 1.12, -2.0], ["N", 1.64, 0.04, -1.72], ["N", -1.65, 0.04, -1.71], ["Ga", 1.7, 0.05, 1.86], ["Ga", -1.72, 0.05, 1.86], ["N", 1.6, -1.77, 1.03], ["N", -1.61, -1.77, 1.03], ["Ga", 1.62, -1.81, -0.97], ["Ga", -1.63, -1.81, -0.97], ["N", -0.01, -2.71, -1.57], ["Ga", -0.01, -2.71, 1.66], ["Ga", -0.01, 2.89, 1.75], ["N", -0.01, 2.96, -1.73], ["Ga", 3.16, 0.98, -0.94], ["Ga", -3.18, 0.98, -0.94]]}}}, "notes": {"on all the methods": ["Charges from +3 to −1 were calculated, in a supercell of 72 atoms whose images lie 9.6 Å apart. There, at one mean-value k-point, away from Γ, VASP relaxed 41 defect structures with PBEsol, and then, with r²SCAN, the best at each charge that the defect held. A relaxation stops, often at its first step in the second functional, once it is predicted to gain under 4 meV more in the first or 8 meV in the second (16 after its first step), and that gain is counted. One that runs out of steps may have up to 50 meV left. The size correction (after Kumagai and Oba) uses a static permittivity of 9.6 to 10.6 by axis. Of the structures in PBEsol, 24 began from random places, at charges of +2 and +1. Where PBEsol left other forms near the best there, the lowest few were relaxed in r²SCAN too. That stage found no clearly lower state that is counted.", "Only its likeliest places and some random ones were calculated, so a lower one may have been missed.", "A guest that takes a host atom's site, and leaves that atom between the others, can count as this defect too, but the search often misses such forms. The values aren't compared with those of the two as separate defects, which may cost less.", "Only the nearest neighbours are listed, so longer bonds may be left out.", "Every value leaves out spin–orbit coupling, which in r²SCAN hardly changes the host's gap.", "The host was relaxed with its symmetry kept. On a coarser k-mesh that both codes took, VASP's gap with the supercell's PAW files differs from our DFT code's in HSE06 by −0.009 eV (−0.3%), and in DD-RSH-CAM by −0.003 eV (−0.1%).", "DD-RSH-CAM's share of exact exchange comes from the electronic permittivity in r²SCAN, and wasn't made self-consistent. Fitted to the screening in the random-phase approximation on r²SCAN's bands, its inverse range is 1.44 Å⁻¹.", "The search can still miss a lower structure. In 91 settled defects of a random sample, twelve further random starting structures at each charge that they held lowered the least energy at some Fermi level by over 0.1 eV in 11, in r²SCAN's first supercell. The median of those falls was 0.4 eV (17% of the gap), and the largest 1.9 eV. Counting unstable charges too, 27 of 424 states fell by over 0.1 eV. This record's values include no such further random structures.", "To scale any error here, 0.1 eV is 3.1% of this crystal's gap in HSE06. The tests and other runs of ours that the methods' notes cite mostly used earlier builds of the programs."], "on r²SCAN": ["At a charge of +3, HSE06's search found another spin lower, by up to 0.42 eV. That may not have been run or counted in r²SCAN, so its energy there may be too high, and a level wrong or missing.", "Aligned by the mean electrostatic potential, HSE06's valence-band top lies 0.56 eV below r²SCAN's, and its conduction-band bottom 0.32 eV above r²SCAN's, whose gap is 2.33 eV with the supercell's settings. Unless it is said below, a deep level stays put while those edges move, so its depth changes by that edge's shift.", "With r²SCAN, VASP also relaxed the states that are stable or nearly so in a larger supercell, of 140 atoms whose images lie 12.2 Å apart, and corrected them likewise. That changed their energies by −0.03 eV at +2 and +0.13 eV at +1. The results include those changes, while the structures and the relaxation that follows a capture are the first cell's. Any other charge takes the change of the nearest one that was repeated. Counting from the valence-band top, the first cell alone gave (+2/+1) at 0.27 eV; (+1/0) shallow, about 0.026 eV from the conduction-band bottom by a hydrogen-like model. Not all of that is settled. A still larger cell might move (+2/+1) and the formation energy by up to as much again, either way.", "The level (+1/0) is shallow: no deeper state of its electron was found by a search that began in PBEsol, and a hydrogen-like model with a calculated band mass of 0.19 free-electron masses binds it by roughly 0.026 eV.", "At a charge of +1, it has 3 N at 2.07 to 2.38 Å and 2 Ga at 2.29 to 2.52 Å, and one Ga atom has moved 1.1 Å away from it. At a charge of +2, with one unpaired electron and 46% of the atoms' spin on one N, it has 5 N at 2.07 to 2.48 Å and 1 Ga at 2.33 Å, and one Ga atom has moved 1.0 Å away from it.", "The following capture's numbers are only for information, and aren't settled, since the energy of one of its two charges isn't. At a charge of +2 the defect can capture an electron from the conduction-band bottom, which frees 2.78 eV. The atoms then move, by 2.8 amu^½ Å in mass-weighted distance, and give 0.46 eV to phonons, so the emission peaks at 2.32 eV. Of that relaxation, 0.15 eV is the correction for the cell's size, mostly for the ions' polarisation beyond it. The motion and its forces are only those within the cell. By the forces that set off that motion, the phonons' mean energy is 53 meV, and so the Huang–Rhys factor is 8.7. That makes the band 0.37 eV wide at half its height in the cold, and 0.42 eV at 300 K. The two states' parabolas cross 2.9 eV up, which is the classical barrier to capture without light. Any error in HSE06's gap passes into these energies.", "Where Ag has a partly filled d or f shell, its levels are less sure, since r²SCAN misplaces such a shell.", "At a charge of +2 the last hole lies on the host, is repelled by the defect, and is bound by less than the valence-band top moves from r²SCAN to HSE06, so that charge isn't counted. Whether a charge more positive than +1 is stable isn't known, since that turns on an energy that this method can't give.", "These numbers aren't settled, and are only for information. With the Fermi level at the valence-band top, the formation energy came out at 6.15 eV at a charge of +3 and 4.61 eV at +2. Counted from the valence-band top, the runs put the level (+2/+1) at 0.43 eV.", "HSE06 often makes so wide a gap too narrow, by a few tenths of an eV or, in the widest, by over 2 eV, so levels may lie further from one edge or both than is given, and one just inside the true gap may be missed. The edges' error also passes into the formation energies of charged states, and of those with a shallow or localised carrier.", "The chemical potentials rest on energies at 0 K in r²SCAN, by our DFT code, of the elements, the host and any competing phases, each relaxed within its symmetry and searched for lower magnetic states in small cells. Those phases were picked from lists of known and predicted crystals by earlier calculations and learned potentials' estimates, so one may have been missed. Unmeasured cells that seem to be only the host with a little of the guest weren't counted."], "on HSE06": ["Our DFT code then relaxed the perfect cell and four of the defect's structures in HSE06, on the same lattice. The perfect cell's atoms hardly moved. The valence-band top and the gap of 3.21 eV are HSE06's by our DFT code for the crystal's own cell, whose atoms were relaxed likewise, but on a k-mesh and with its symmetry kept. That hardly changed the gap.", "A charge of +2 isn't counted, since in r²SCAN the last carrier at +2 lies on the host, and is repelled by the defect.", "At each structure's end our DFT code searched for a lower electronic state, with the net spin free. The atoms were held in that search, so it can miss a state that is lower only once they have moved. At a charge of +3 the state that counts is that search's, with two unpaired electrons, and lies 0.42 eV below the state with no net spin from which the search began, which is part of its gain on relaxing.", "With r²SCAN, VASP also relaxed the states that are stable or nearly so in a larger supercell, of 140 atoms whose images lie 12.2 Å apart, and corrected them likewise. That changed their energies by −0.03 eV at +2 and +0.13 eV at +1. HSE06 wasn't run in that cell, and its energies at those charges are given the same changes. A still larger cell might move a level by up to as much again, either way. Any other charge takes the change of the nearest one that was repeated.", "As the Fermi level rises through the gap, the defect's charge seems to go from +2 to +1, then 0. (+2/+1) isn't settled, and came out 0.25 eV above the valence-band top and 2.96 eV below the conduction-band bottom. (+1/0) is shallow: no deeper state of its electron was found, and a hydrogen-like model with a calculated band mass of 0.19 free-electron masses binds it by roughly 0.026 eV. No negative state was found to be stable in the gap.", "Counting from the valence-band top, the study from r²SCAN's energies, in the same gap, has (+2/+1) at 0.43 eV; (+1/0) shallow, about 0.026 eV from the conduction-band bottom by a hydrogen-like model. Not all of that study's levels are settled.", "At a charge of +1, it has 3 N at 2.06 to 2.37 Å and 1 Ga at 2.30 Å, and one Ga atom has moved 1.1 Å away from it. At a charge of +2, with one unpaired electron and 53% of the atoms' spin on one N, it has 5 N at 2.07 to 2.46 Å and 1 Ga at 2.34 Å, and one Ga atom has moved 1.0 Å away from it.", "The defect's own relaxation in HSE06 gained 0.47 eV at +3, 0.01 eV at +2, 0.01 eV at +1 and 0.04 eV at 0.", "The following capture's numbers are only for information, and aren't settled, since one of its two states isn't counted as stable. At a charge of +2 the defect can capture an electron from the conduction-band bottom, which frees 2.96 eV. The atoms then move, by 3.0 amu^½ Å in mass-weighted distance, and give 0.54 eV to phonons, so the emission peaks at 2.42 eV. Of that relaxation, 0.16 eV is the correction for the cell's size, mostly for the ions' polarisation beyond it. The motion and its forces are only those within the cell. By the forces that set off that motion, the phonons' mean energy is 54 meV, and so the Huang–Rhys factor is 10.0. That makes the band 0.40 eV wide at half its height in the cold, and 0.46 eV at 300 K. The two states' parabolas cross 2.7 eV up, which is the classical barrier to capture without light. Any error in HSE06's gap passes into these energies.", "Where Ag has a partly filled d or f shell, its levels are less sure, since its starting structures and spins come from semilocal functionals, and a hybrid too can misplace such a shell. That near the valence-band top, and at so high a charge, (+2/+1) may not lie in the gap at all, given the error of the correction for the cell's size.", "A shallow level's depth isn't the hybrid's own, since the model takes the mass and permittivity that the study in r²SCAN used. HSE06 often makes so wide a gap too narrow, by a few tenths of an eV or, in the widest, by over 2 eV, so levels may lie further from one edge or both than is given, and one just inside the true gap may be missed.", "The search can miss holes that are trapped on separate anions, and the hybrid was given a further start for them only where its notes say so, on one choice of atoms. So a state with several holes may lie lower than any here, by some tenths of an eV or more, which would move or add levels on the valence band's side."], "on DD-RSH-CAM": ["Our DFT code then relaxed the perfect cell and four of the defect's structures in DD-RSH-CAM, on the same lattice. The perfect cell's atoms hardly moved. The valence-band top and the gap of 3.63 eV are DD-RSH-CAM's by our DFT code for the crystal's own cell, whose atoms were relaxed likewise, but on a k-mesh and with its symmetry kept. That hardly changed the gap. DD-RSH-CAM's share of exact exchange falls from 100% at short range to 18% at long range, which is the inverse of the crystal's electronic permittivity, and is half way between at 0.3 Å.", "A charge of +2 isn't counted, since in r²SCAN the last carrier at +2 lies on the host, and is repelled by the defect.", "At each structure's end our DFT code searched for a lower electronic state, with the net spin free. The atoms were held in that search, so it can miss a state that is lower only once they have moved. At a charge of +3 the state that counts is that search's, with two unpaired electrons, and lies 0.60 eV below the state with no net spin from which the search began, which is part of its gain on relaxing.", "With r²SCAN, VASP also relaxed the states that are stable or nearly so in a larger supercell, of 140 atoms whose images lie 12.2 Å apart, and corrected them likewise. That changed their energies by −0.03 eV at +2 and +0.13 eV at +1. DD-RSH-CAM wasn't run in that cell, and its energies at those charges are given the same changes. A still larger cell might move a level by up to as much again, either way. Any other charge takes the change of the nearest one that was repeated.", "As the Fermi level rises through the gap, the defect's charge seems to go from +2 to +1, then 0. (+2/+1) isn't settled, and came out 0.66 eV above the valence-band top and 2.98 eV below the conduction-band bottom. (+1/0) is shallow: no deeper state of its electron was found, and a hydrogen-like model with a calculated band mass of 0.19 free-electron masses binds it by roughly 0.026 eV. No negative state was found to be stable in the gap.", "Counting from the valence-band top, the study from r²SCAN's energies, in HSE06's gap of 3.2 eV, has (+2/+1) at 0.43 eV; (+1/0) shallow, about 0.026 eV from the conduction-band bottom by a hydrogen-like model. That puts (+2/+1) 2.78 eV below HSE06's conduction-band bottom. Not all of that study's levels are settled.", "At a charge of +1, it has 3 N at 2.07 to 2.37 Å and 1 Ga at 2.30 Å, and one Ga atom has moved 1.1 Å away from it. At a charge of +2, with one unpaired electron and 59% of the atoms' spin on one N, it has 5 N at 2.09 to 2.45 Å and 3 Ga at 2.34 to 2.53 Å, and one Ga atom has moved 1.0 Å away from it.", "The defect's own relaxation in DD-RSH-CAM gained 0.70 eV at +3, 0.03 eV at +2, 0.02 eV at +1 and 0.05 eV at 0.", "The following capture's numbers are only for information, and aren't settled, since one of its two states isn't counted as stable. At a charge of +2 the defect can capture an electron from the conduction-band bottom, which frees 2.98 eV. The atoms then move, by 3.1 amu^½ Å in mass-weighted distance, and give 0.63 eV to phonons, so the emission peaks at 2.35 eV. Of that relaxation, 0.16 eV is the correction for the cell's size, mostly for the ions' polarisation beyond it. The motion and its forces are only those within the cell. By the forces that set off that motion, the phonons' mean energy is 54 meV, and so the Huang–Rhys factor is 12. That makes the band 0.43 eV wide at half its height in the cold, and 0.49 eV at 300 K. The two states' parabolas cross 2.2 eV up, which is the classical barrier to capture without light. Any error in DD-RSH-CAM's gap passes into these energies.", "Where Ag has a partly filled d or f shell, its levels are less sure, since its starting structures and spins come from semilocal functionals, and a hybrid too can misplace such a shell.", "A shallow level's depth isn't the hybrid's own, since the model takes the mass and permittivity that the study in r²SCAN used.", "The search can miss holes that are trapped on separate anions, and the hybrid was given a further start for them only where its notes say so, on one choice of atoms. So a state with several holes may lie lower than any here, by some tenths of an eV or more, which would move or add levels on the valence band's side."]}, "run_times": ["HSE06 single point, with a search for lower states, in our DFT code (72 atoms): 183 s on 8 vCPUs (AMD EPYC).", "HSE06 relaxation, with a search for lower states, in our DFT code (72 atoms): 93 s on 8 vCPUs (AMD EPYC).", "HSE06 band edges of the host in our DFT code (4 atoms): 6 s on 16 vCPUs (AMD EPYC).", "HSE06 relaxation of the host's own cell in our DFT code (4 atoms): 14 s on 8 vCPUs (Intel Xeon).", "HSE06 band edges of the host in our DFT code (4 atoms): 13 s on 8 vCPUs (AMD EPYC).", "HSE06 relaxation, with a search for lower states, in our DFT code, 4 runs (73 atoms): 16 to 37 s each on one H200.", "DD-RSH-CAM single point, with a search for lower states, in our DFT code (72 atoms): 326 s on 8 vCPUs (AMD EPYC).", "DD-RSH-CAM relaxation, with a search for lower states, in our DFT code (72 atoms): 157 s on 8 vCPUs (AMD EPYC).", "DD-RSH-CAM band edges of the host in our DFT code (4 atoms): 7 s on 16 vCPUs (AMD EPYC).", "DD-RSH-CAM relaxation of the host's own cell in our DFT code (4 atoms): 15 s on 8 vCPUs (AMD EPYC).", "DD-RSH-CAM band edges of the host in our DFT code (4 atoms): 21 s on 8 vCPUs (Intel Xeon).", "DD-RSH-CAM relaxation, with a search for lower states, in our DFT code, 4 runs (73 atoms): 24 to 60 s each on one H200.", "HSE06 single point, with a search for lower states, in our DFT code (73 atoms): 14 s on one H200.", "DD-RSH-CAM single point, with a search for lower states, in our DFT code (73 atoms): 15 s on one H200.", "HSE06 single point of a reference in our DFT code (1 atoms): 20 s on 8 vCPUs (AMD EPYC).", "r²SCAN single point, with a search for lower states, in our DFT code, 3 runs (72 to 73 atoms): 39 to 120 s each on 8 vCPUs (AMD EPYC, Intel Xeon).", "r²SCAN single point of a reference in our DFT code (1 atoms): 7 s on 8 vCPUs (AMD EPYC).", "G₀W₀ of the host in our DFT code (4 atoms): 4 s on 32 vCPUs (AMD EPYC).", "G₀W₀ of a doped supercell in our DFT code (73 atoms): 108 s on 16 vCPUs (Intel Xeon)."]}